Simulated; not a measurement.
{"formula": "CsAgUS3", "space_group": "Cmcm", "property": "phonon spectrum", "method": {"name": "harmonic phonons by finite displacements in r²SCAN+rVV10", "program": "The DFT code for the forces and phonopy 4.13 for the interpolation, with our own scripts for the force constants and sums", "known_error": "Our tests against measurement had no spectrum whose electrons changed their state."}, "notes": ["Wavevectors q are in the reciprocal axes of the conventional cell. After ≡ comes the shortest equivalent one.", "The vibrations are calculated without spin–orbit coupling, which can shift them with such heavy atoms.", "The remaining notes are on the crystal's structure and ground state.", "A partly filled 5f shell has several states in r²SCAN, and a calculation can end in one that is up to 0.1 eV per atom above the lowest, with another gap and another ranking of the magnetic orders.", "The ground state's moments on uranium are the spins alone, without the orbital moments that spin–orbit coupling brings. The real moments on uranium, and their order, may be quite different, or they may vanish.", "r²SCAN puts the filled 5f levels of uranium too high and the empty ones too low, so the real gap may be much wider than r²SCAN's.", "The ground state's two gaps alone don't show whether spin–orbit coupling has inverted the bands.", "With spin–orbit coupling a gap in r²SCAN+rVV10 is usually too narrow, unless the bands are inverted, so it needn't be nearer the real one than the gap without.", "r²SCAN+rVV10 can choose the wrong magnetic order, or give one to a crystal that really has none."], "caution": "Some of these results are doubtful; see the notes after them.", "values": {"has_imaginary_modes": null, "highest_frequency_cm-1": null, "mean_frequency_cm-1": null, "zero_point_energy_meV_per_atom": null, "vibrational_entropy_J_per_K_mol_atoms": null, "isochoric_heat_capacity_J_per_K_mol_atoms": null}, "structure": {"cell": {"a": 4.098, "b": 15.137, "c": 10.534}, "sites": [["Cs", "4c", 0, 0.2593, 0.25], ["Ag", "4c", 0, 0.5461, 0.25], ["U", "4a", 0, 0, 0], ["S", "4c", 0, 0.9464, 0.25], ["S", "8f", 0, 0.3816, 0.5393]], "relaxed_in": "r²SCAN+rVV10", "starting_structure": "a measured one from the Crystallography Open Database"}, "ground_state": {"method": "r²SCAN+rVV10", "program": "dft", "energy_above_hull_meV_per_atom": 0, "magnetic_order": "ferromagnetic", "kind_of_order_is_decided_in_this_method": false}, "notes_on_the_results": {"notes": ["The spectrum isn't settled, since shifts of the atoms by about 0.003 Å changed the energy or the moments by more than harmonic forces allow.", "So the following numbers, which the forces give all the same, don't count as values. They may be far off, and show neither that the crystal is stable nor that it would distort. They were found by frozen waves at 6 distinct wavevectors, interpolated by phonopy from a superlattice that is at least 8 Å across. The lowest mode is 543i cm⁻¹ at q = (1/2, 1/2, 1/2).", "At Γ the optical modes are at 148i, 145i, 45, 52, 53, 54, 58, 59, 61, 73, 73, 78, 81, 84, 94, 106, 118, 181, 182, 205, 210, 212, 230, 232, 234, 234, 235, 240, 268, 270, 282, 285 and 296 cm⁻¹. That is without the field of a longitudinal wave, which raises no mode above the highest. The whole spectrum's top is 398 cm⁻¹.", "On the zone's boundary, where a wave doubles the cell, the lowest mode at each point is 543i cm⁻¹ at q = (1/2, 1/2, 1/2), 171i cm⁻¹ at q = (1, 0, 1/2) ≡ (0, 1, 1/2), 151i cm⁻¹ at q = (1, 0, 0) ≡ (0, 1, 0), 139i cm⁻¹ at q = (1/2, 1/2, 0) and 88i cm⁻¹ at q = (0, 0, 1/2).", "With every imaginary mode, which is 11.5% of all, taken as a real one of the same size, the sums over the zone give a mean frequency of 158 cm⁻¹, a zero-point energy of 29.5 meV per atom, and at 298 K an entropy of 38.4 and a heat capacity of 23.4 J/(K·mol of atoms).", "The remaining notes are on the crystal's structure and ground state.", "The magnetic order is undecided, since the lowest states are too close to rank with confidence."]}, "run_times": {"this_property": ["r²SCAN+rVV10 single point, 15 runs (12 atoms, 192 k-points, spin-polarised): 9.0 to 28 min each on 16 vCPUs (AMD EPYC), summing to 6.0 h.", "r²SCAN+rVV10 single point, 40 runs (24 atoms, 96 k-points, spin-polarised): 28 min to 1.9 h each on 32 vCPUs, summing to 37 h.", "r²SCAN+rVV10 single point, with its SCF unconverged, 66 runs (24 atoms, 96 k-points, spin-polarised): 26 to 67 min each on 16 vCPUs (AMD EPYC), summing to 46 h.", "PBEsol+U single point, 6 runs (12 atoms, spin-polarised): from 16 s (20 k-points, light settings) to 53 s (48 k-points) on 4 vCPUs (AMD EPYC), summing to 3.6 min.", "PBEsol+U search for the lowest filling of the orbitals, 3 runs (12 atoms, 10 k-points, spin-polarised, light settings): 16 s to 4.5 min each on 4 vCPUs (AMD EPYC), summing to 7.8 min.", "PBEsol+U relaxation, 4 runs (12 atoms, spin-polarised): from 66 s (45 k-points, 5 steps) to 1.7 min (48 k-points, 7 steps) on 16 vCPUs (AMD EPYC), summing to 5.4 min.", "PBEsol+U single point with band energies, 3 runs (12 atoms, 120 k-points, spin-polarised): from 25 s (bands at 25 k-points) to 35 s (bands at 15 k-points) on 16 vCPUs (AMD EPYC), summing to 91 s.", "PBEsol+U DFPT permittivity and Born charges with their ground state (12 atoms, 60 k-points, 320-point k-mesh for the field's response in a reduced basis, spin-polarised): 4.3 min on 32 vCPUs (AMD EPYC).", "phonopy, phonon spectrum and thermal properties from given force constants (12 atoms): 3 s on 4 vCPUs (AMD EPYC).", "Together these used 2021 vCPU-hours."]}}